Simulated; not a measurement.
{"formula": "AgAsSe", "space_group": "Pnma", "property": "orbital make-up of the electronic states", "method": {"name": "r²SCAN+rVV10, with Löwdin's projections of the states", "program": "our DFT code", "known_error": "In our tests on 61 crystals, our DFT code and VASP agreed within 0.05 eV on a centre and 1 point on a share nine times in ten, but another choice of orbitals often changes a share by 10 to 60% of itself, and typically moves a centre by 0.1 eV, or by 0.3 for an early metal's d and 0.7 for a metal's p."}, "notes": ["Our DFT code projects the states on free atoms' orbitals, made orthogonal by Löwdin's method, and our own script averages over energy, so counts and shares are approximate.", "A shell's centre is the mean energy of the middle 80% of its filled states, over all its element's atoms, and its marks are the means around their 10% and 90% points. Its count includes its share of the bonds, so a formally empty shell has one too.", "Energies are from the Fermi level, and states are counted down to −12 eV, or −17 for As 4s, As 4p and Se 4p. A shell may have gaps between its marks, so its centre is a mean and needn't be a level. Weight in a distant band can pull a mark far out, and the centre too.", "Densities of states are of both spins, and are converged to about 5%, except beside narrow peaks and in dips. Those at the Fermi level are averaged over about 0.1 eV, so beside a steep edge they take in its tail.", "The rest of the states lies in shells that aren't named, such as most elements' outer s, or in no orbital, as between the atoms. Most metals' empty p shells aren't projected on, so their neighbours' counts and shares take in part of that weight.", "These states are calculated without spin–orbit coupling, which would split Se 4p.", "The remaining notes are on the crystal's structure and ground state.", "r²SCAN+rVV10 puts Cu's and Ag's filled d levels too high, so such a compound's gap is typically 0.6 to 1.1 eV too narrow, and can close."], "values": {"filled_shells": {"Ag 4d": {"electrons_per_atom": 9.8, "centre_eV": -4.28, "lower_mark_eV": -5.3, "upper_mark_eV": -2.5}, "As 4s": {"electrons_per_atom": 1.7, "centre_eV": -11.62, "lower_mark_eV": -15.0, "upper_mark_eV": -5.5}, "As 4p": {"electrons_per_atom": 3.2, "centre_eV": null, "lower_mark_eV": null, "upper_mark_eV": -1.5}, "Se 4p": {"electrons_per_atom": 4.6, "centre_eV": -3.47, "lower_mark_eV": -6.0, "upper_mark_eV": -1.0}}, "states_at_the_fermi_level_per_eV_per_atom": 0.076, "mean_states_per_eV_per_atom_in_ranges_from_the_fermi_level": {"−1.5 to 0 eV": 0.41, "−0.3 to 0 eV": 0.08, "0 to 0.3 eV": 0.086, "0 to 1.5 eV": 0.17}, "shares_at_the_fermi_level_percent": {"As 4p": 40, "Se 4p": 37, "Ag 4d": 10, "As 4s": 7, "the rest": 7}, "states_at_the_fermi_level_per_eV_per_atom_of_its_element": {"Ag 4d": 0.022, "As 4s": 0.016, "As 4p": 0.092, "Se 4p": 0.084}}, "structure": {"cell": {"a": 12.335, "b": 3.944, "c": 6.188}, "sites": [["Ag", "4c", 0.1579, 0.25, 0.0788], ["As", "4c", 0.0121, 0.25, 0.3721], ["Se", "4c", 0.3404, 0.25, 0.2985]], "relaxed_in": "r²SCAN+rVV10", "starting_structure": "a calculated one from the Materials Project"}, "ground_state": {"method": "r²SCAN+rVV10", "program": "our DFT code", "energy_above_hull_meV_per_atom": 48, "magnetic_order": "none"}, "notes_on_the_results": {"notes": ["Part of As 4p lies far down, among the s bands, which pull its lower mark down to −9.4 eV, and can pull its centre too, which comes out at −4.41 eV, so neither is given as a value.", "Within 1.5 eV of the Fermi level the density of states, per eV and atom and averaged over about 0.1 eV, is highest (0.76) at −1.20 eV. Within 1.5 eV of the Fermi level it is lowest (0.045) at +0.05 eV."]}, "run_times": {"this_property": ["Our DFT code, r²SCAN+rVV10 single point with density of states (12 atoms, 162 k-points, 1,122-point k-mesh for the density of states): 44 s on 16 vCPUs (AMD EPYC)."]}}